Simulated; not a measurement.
{"formula": "Y2MoO6", "space_group": "C2/c", "property": "electric field gradients and quadrupole couplings", "method": {"name": "r²SCAN", "program": "dft", "known_error": "In our tests on 74 crystals, 83 quadrupole couplings of various elements lay typically 10% from the measured ones, and within 25% four times in five, though small ones can be far off."}, "notes": ["The gradients are for atoms at rest. Vzz is the tensor's principal value of largest size. A coupling is the size of eQVzz/h, for the isotope's tabulated quadrupole moment Q (Stone, IAEA, INDC(NDS)-0833, 2021). A site's number counts its element's sites in the structure's order.", "The remaining notes are on the crystal's structure and ground state.", "The gap in r²SCAN is typically 20 to 30% too narrow, by our tests."], "caution": "Some of these results are doubtful; see the notes after them.", "structure": {"cell": {"a": 16.381, "b": 11.032, "c": 5.353, "beta": 108.41}, "sites": [["Y", "4e", 0, 0.1077, 0.25], ["Y", "4e", 0, 0.6358, 0.25], ["Y", "8f", 0.1679, 0.1162, 0.8789], ["Mo", "8f", 0.1545, 0.3594, 0.4399], ["O", "8f", 0.0722, 0.2355, 0.5838], ["O", "8f", 0.08, 0.4682, 0.4872], ["O", "8f", 0.0917, 0.0187, 0.0787], ["O", "8f", 0.106, 0.2801, 0.1339], ["O", "8f", 0.2281, 0.296, 0.7408], ["O", "8f", 0.2354, 0.4482, 0.3643]], "relaxed_in": "r²SCAN", "starting_structure": "a measured one from the Crystallography Open Database"}, "values": {"sites": {"Y1": {"Vzz_1e21_V_per_m2": -4.39, "asymmetry": 0.57}, "Y2": {"Vzz_1e21_V_per_m2": 6.79, "asymmetry": 0.59}, "Y3": {"Vzz_1e21_V_per_m2": 8.49, "asymmetry": 0.67}, "Mo": {"Vzz_1e21_V_per_m2": 8.97, "asymmetry": 0.99, "isotope": "95Mo", "quadrupole_coupling_size_MHz": 4.77, "highest_NQR_line_MHz": 1.26}, "O1": {"Vzz_1e21_V_per_m2": 3.36, "asymmetry": 0.57, "Vzz_axis": "towards a neighbouring Mo", "isotope": "17O", "quadrupole_coupling_size_MHz": 2.08, "highest_NQR_line_MHz": 0.591}, "O2": {"Vzz_1e21_V_per_m2": 3.49, "asymmetry": 0.56, "Vzz_axis": "towards a neighbouring Mo", "isotope": "17O", "quadrupole_coupling_size_MHz": 2.16, "highest_NQR_line_MHz": 0.615}, "O3": {"Vzz_1e21_V_per_m2": -1.61, "asymmetry": 0.84, "Vzz_axis": "at 43° to its shortest bond (to Y)", "isotope": "17O", "quadrupole_coupling_size_MHz": 0.994, "highest_NQR_line_MHz": 0.27}, "O4": {"Vzz_1e21_V_per_m2": 3.64, "asymmetry": 0.13, "Vzz_axis": "at 15° to its shortest bond (to Mo)", "isotope": "17O", "quadrupole_coupling_size_MHz": 2.25, "highest_NQR_line_MHz": 0.673}, "O5": {"Vzz_1e21_V_per_m2": 4.42, "asymmetry": 0.71, "Vzz_axis": "at 14° to its shortest bond (to Mo)", "isotope": "17O", "quadrupole_coupling_size_MHz": 2.74, "highest_NQR_line_MHz": 0.76}, "O6": {"Vzz_1e21_V_per_m2": -1.6, "asymmetry": 0.43, "Vzz_axis": "at 85° to its shortest bond (to Mo)", "isotope": "17O", "quadrupole_coupling_size_MHz": 0.99, "highest_NQR_line_MHz": 0.287}}}, "ground_state": {"method": "r²SCAN", "program": "dft", "energy_above_hull_meV_per_atom": 0, "magnetic_order": "none"}, "notes_on_the_results": {"notes": ["By Löwdin's projections, O2's p orbital along the axis of Vzz holds 1.53 electrons, and the two across it 1.66 each on average; O4's p orbital along the axis of Vzz holds 1.53 electrons, and the two across it 1.66 each on average; O5's p orbital along the axis of Vzz holds 1.53 electrons, and the two across it 1.68 each on average. These counts move charge from anions to cations, so they compare only between sites with like neighbours, and to about 0.03 electron. So small an imbalance says little about the gradient.", "Where the asymmetry is near 1, Vzz's sign and axis say little."]}, "run_times": {"this_property": ["r²SCAN single point with electric field gradients (36 atoms, 105 k-points): 17 s on 16 vCPUs (AMD EPYC).", "r²SCAN single point (36 atoms, 105 k-points): 30 s on 16 vCPUs (AMD EPYC).", "Together these used 13 vCPU-minutes."]}}